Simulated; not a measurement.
{"formula": "Pb3V2O8", "space_group": "R-3m", "property": "Bader charges", "method": {"name": "r²SCAN, with Bader's analysis of the density", "program": "our DFT code", "known_error": "In our tests on over 100 crystals, our DFT code's and VASP's mean charges of an element differed by 0.01 e in the median, and by about 0.3 e at most, in perchlorates, where our DFT code's match a calculation with all the electrons."}, "notes": ["A Bader charge is not an oxidation state: in a salt it's usually smaller, and in an alloy it also counts how the atoms share the space.", "Our own script averages the atoms' charges, and gives any maximum of the density on a bond between two like atoms of a non-metal or metalloid to those atoms.", "The values leave out spin–orbit coupling.", "The remaining notes are on the crystal's structure and ground state.", "A real form can lie above another if it is made at high pressure or temperature. DFT can also misrank two forms, as r²SCAN puts rutile above anatase, and hcp Co above bcc.", "In our tests on thirteen oxides of pentavalent V, the gap in r²SCAN was from 13% narrower than the measured one to 30% wider, and more often wider.", "With spin–orbit coupling a gap in r²SCAN is usually too narrow, so it needn't be nearer the real one than the gap without."], "caution": "The crystal's structure or ground state is in some doubt; see the notes after the results.", "structure": {"cell": {"a": 5.7, "c": 20.129}, "sites": [["Pb", "3a", 0, 0, 0], ["Pb", "6c", 0, 0, 0.2015], ["V", "6c", 0, 0, 0.4047], ["O", "6c", 0, 0, 0.3208], ["O", "18h", 0.1643, 0.8357, 0.5669]], "relaxed_in": "r²SCAN", "starting_structure": "a calculated one from the Materials Project"}, "values": {"mean_charges_e": {"Pb": 1.51, "V": 2.23, "O": -1.12}, "mean_basin_volumes_Å3": {"Pb": 20.1, "V": 7.3, "O": 14.2}}, "ground_state": {"method": "r²SCAN", "program": "our DFT code", "energy_above_hull_meV_per_atom": 22, "magnetic_order": "none"}, "notes_on_the_results": {"notes": ["The remaining notes are on the crystal's structure and ground state.", "The crystal lies 22 meV per atom above another structure of this formula, one from the Materials Project in space group P2_1/c."]}, "run_times": {"this_property": ["Our DFT code, r²SCAN single point with Bader charges (13 atoms, 245 k-points): 17 s on 4 vCPUs (AMD EPYC)."]}}